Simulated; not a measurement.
{"formula": "Mg8PtZn2", "space_group": "C2/m", "property": "Bader charges", "method": {"name": "r²SCAN, with Bader's analysis of the density", "program": "our DFT code", "known_error": "In our tests on over 100 crystals, our DFT code's and VASP's mean charges of an element differed by 0.01 e in the median, and by about 0.3 e at most, in perchlorates, where our DFT code's match a calculation with all the electrons."}, "notes": ["A Bader charge is not an oxidation state: in a salt it's usually smaller, and in an alloy it also counts how the atoms share the space.", "Our own script averages the atoms' charges, and gives any maximum of the density on a bond between two like atoms of a non-metal or metalloid to those atoms.", "Electrons between the atoms, as in an electride, count as an atom's unless the density has a maximum there.", "The values leave out spin–orbit coupling."], "values": {"mean_charges_e": {"Mg": 1.41, "Pt": -4.7, "Zn": -3.3}, "mean_basin_volumes_Å3": {"Mg": 8.0, "Pt": 55.8, "Zn": 46.4}}, "structure": {"cell": {"a": 15.229, "b": 4.578, "c": 6.632, "beta": 113.44}, "sites": [["Mg", "4i", 0.1049, 0, 0.432], ["Mg", "4i", 0.1623, 0, 0.9282], ["Mg", "4i", 0.3155, 0, 0.7465], ["Mg", "4i", 0.4798, 0, 0.2173], ["Pt", "2a", 0, 0, 0], ["Zn", "4i", 0.3186, 0, 0.3265]], "relaxed_in": "r²SCAN", "starting_structure": "a calculated one from the Alexandria database"}, "ground_state": {"method": "r²SCAN", "program": "our DFT code", "energy_above_hull_meV_per_atom": 33, "magnetic_order": "none"}, "run_times": {"this_property": ["Our DFT code, r²SCAN single point with Bader charges (11 atoms, 432 k-points): 16 s on 16 vCPUs (AMD EPYC)."]}}